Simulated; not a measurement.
{"formula": "NaAg2AcF8", "space_group": "I422", "property": "altermagnetism and spin splitting", "method": {"name": "r²SCAN", "program": "dft", "known_error": "Its classing of a given order agreed with a second analysis for all 137 antiferromagnets in our tests, so it is as sure as the calculated order and structure."}, "notes": ["The values leave out spin–orbit coupling.", "The remaining notes are on the crystal's structure and ground state.", "r²SCAN can choose the wrong magnetic order, or give one to a crystal that really has none."], "caution": "The crystal's structure or ground state is in some doubt; see the notes after the results.", "structure": {"cell": {"a": 5.693, "c": 11.228}, "sites": [["Na", "2a", 0, 0, 0], ["Ag", "4d", 0, 0.5, 0.25], ["Ac", "2b", 0, 0, 0.5], ["F", "16k", 0.192, 0.3136, 0.6218]], "relaxed_in": "r²SCAN", "starting_structure": "a calculated one, made by putting other elements into a structure from the Materials Project or the Crystallography Open Database and relaxing it with the learned potential PET-OMat"}, "values": {"is_altermagnet": false, "largest_spin_moment_within_a_sphere_μB": 0.58, "best_other_order_less_best_altermagnet_meV_per_magnetic_atom": -2.7}, "ground_state": {"method": "r²SCAN", "program": "dft", "energy_above_hull_meV_per_atom": 27, "magnetic_order": "antiferromagnetic"}, "notes_on_the_results": {"notes": ["In the calculated order, spins are parallel out to 4.03 Å, and opposed in all of the Ag–Ag pairs at 5.61 Å and in none at 5.69 Å. The real crystal's pattern can be another.", "It isn't an altermagnet, since a translation takes one spin's atoms to the other's, which makes the two spins' bands the same at every k-point. Of the orders that were searched, the best altermagnet lies 2.7 meV per Ag higher. That compares the best order of each sort on the structure and k-points of the search's rougher runs, and so leaves out what each gains by relaxing.", "The remaining notes are on the crystal's structure and ground state.", "Without a U, the gap in r²SCAN of a compound with moments on an open d shell can be several times too narrow."]}}